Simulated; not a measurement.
{"formula": "Gd3Ru", "space_group": "Pnma", "property": "plasma frequency and Fermi velocity", "method": {"name": "r²SCAN", "program": "The DFT code and BoltzTraP2 26.3.1", "known_error": "In our tests on 28 metals, its plasma frequencies missed the measured ones by 13% in the median and were mostly too high, most of all in the magnets Fe and FeSn, at 1.7 and 2.6 times the measured."}, "notes": ["BoltzTraP2 interpolated the bands from 576 irreducible k-points. The sums over the Fermi surface are at 300 K, without spin–orbit coupling. The plasma frequency is Drude's, unscreened. All electrons are taken to have one mean free path λ, which isn't calculated. Correlations that make electrons heavier are left out.", "These are the figures of the magnetic order that is given, and can change much with that order.", "The remaining notes are on the crystal's structure and ground state.", "r²SCAN can give a metal moments that are too large, or that the real one lacks, and can choose the wrong order."], "caution": "The crystal's structure or ground state is in some doubt; see the notes after the results.", "structure": {"cell": {"a": 7.227, "b": 9.575, "c": 6.329}, "sites": [["Gd", "4c", 0.0453, 0.25, 0.1429], ["Gd", "8d", 0.1716, 0.0671, 0.6701], ["Ru", "4c", 0.3801, 0.25, 0.9461]], "relaxed_in": "r²SCAN", "starting_structure": "a calculated one from the Open Quantum Materials Database"}, "values": {"plasma_frequency_eV": 2.21, "rms_fermi_velocity_1e5_m_per_s": 2.53, "resistivity_times_mean_free_path_1e-16_ohm_m2": 27.1, "lowest_plasma_frequency_eV": 2.0, "highest_plasma_frequency_eV": 2.53, "resistivity_times_mean_free_path_along_best_axis_1e-16_ohm_m2": 21.9, "resistivity_times_mean_free_path_along_worst_axis_1e-16_ohm_m2": 31.3, "spin_polarisation_of_current_percent": -6}, "ground_state": {"method": "r²SCAN", "program": "dft", "energy_above_hull_meV_per_atom": 0, "magnetic_order": "ferromagnetic", "kind_of_order_is_decided_in_this_method": false}, "notes_on_the_results": {"notes": ["The plasma frequency is 2.53 eV along a, 2.07 along c and 2.00 along b, with a root mean square of 2.21.", "The resistivity times λ is 21.9 × 10⁻¹⁶ Ω m² along a, 30.4 along c and 31.3 along b, with a harmonic mean of 27.1.", "The mean plasma frequency is 1.52 eV for the majority spin and 1.61 eV for the minority spin, which add in squares. In these sums the two spins have 0.39 and 0.41 states per eV and atom, with root-mean-square velocities of 2.50 and 2.56 × 10⁵ m/s. With one relaxation time, the current's spin polarisation is 6%, in favour of the minority spin.", "The remaining notes are on the crystal's structure and ground state.", "The magnetic order is undecided, since the lowest states are too close to rank with confidence."]}, "run_times": {"this_property": ["r²SCAN single point with band energies, 14 runs (16 atoms, 200 k-points, spin-polarised): from 57 s (bands at 42 k-points) to 2.2 min (bands at 160 k-points) on 16 vCPUs (AMD EPYC), summing to 23 min.", "BoltzTraP2, band interpolation and Boltzmann transport, 4 runs (16 atoms): from 3 s (22 bands, 42 irreducible k-points) to 7 s (23 bands, 576 irreducible k-points) on 4 vCPUs (AMD EPYC), summing to 18 s.", "Together these used 6.1 vCPU-hours."]}}